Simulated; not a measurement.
{"formula": "Ag2PdO2", "space_group": "Immm", "property": "refractive index and optical absorption", "method": {"name": "r²SCAN by independent particles, moved to HSE06's gap, without excitons, local fields, phonons or spin–orbit coupling", "program": "dft", "known_error": "In our tests on 54 crystals with direct gaps over 1.2 eV, it missed the refractive index measured below the gap by 3% on average, while Abbe numbers were about a quarter too high, and absorption near the edge was often only half the measured."}, "notes": ["The onsets share the error of HSE06's gap. We have no test on such crystals, and in our tests on nine compounds of Pd, Pt or Ir without moments, none an oxide, fluoride or chloride, HSE06 missed the measured gap by 0.3 eV on average, either way.", "The remaining notes are on the crystal's structure and ground state.", "r²SCAN puts Cu's and Ag's filled d levels too high, so such a compound's gap is typically 0.8 to 1.5 eV too narrow, and can close."], "caution": "Some of these results are doubtful; see the notes after them.", "structure": {"cell": {"a": 3.01, "b": 4.554, "c": 9.938}, "sites": [["Ag", "4i", 0, 0, 0.3576], ["Pd", "2a", 0, 0, 0], ["O", "4j", 0.5, 0, 0.1392]], "relaxed_in": "r²SCAN", "starting_structure": "a measured one from the Crystallography Open Database"}, "values": {"refractive_index_at_long_wavelengths": 2.86, "electronic_permittivity": 8.19, "refractive_index_at_589_nm": 3.26, "refractive_index_at_589_nm_by_polarisation": {"along a": 3.35, "along b": 3.06, "along c": 3.35}, "birefringence_at_long_wavelengths": 0.176, "birefringence_at_589_nm": 0.293, "abbe_number": null, "onset_of_direct_absorption_at_1_per_μm_eV": 2.42, "onset_above_band_gap_eV": 1.3, "onset_of_direct_absorption_at_10_per_μm_eV": 2.7, "direct_absorption_at_589_nm_per_μm": 0, "efficiency_of_an_ideal_solar_cell_0.5_μm_thick_by_direct_absorption_percent": 5.4}, "ground_state": {"method": "r²SCAN", "program": "dft", "energy_above_hull_meV_per_atom": 33, "magnetic_order": "none"}, "notes_on_the_results": {"notes": ["Every transition is moved up by 1.12 eV, which makes the least direct gap 2.24 eV, as in HSE06. The band gap in HSE06 is 1.12 eV, and without phonons nothing is absorbed between the two.", "The transition across r²SCAN's least direct gap, at Γ, is forbidden or nearly so: its Kane energy 2|p|²/m is under 0.01 eV. The first transition at that point whose mean Kane energy is 1 eV or more lies 1.58 eV higher.", "Some polarisation reaches 1 per μm at 2.41 eV, and at 2.57 eV all of them do, a spread of 0.16 eV. By axis, it is first reached at 2.41 eV along a, 2.55 eV along b and 2.57 eV along c.", "Up to 9 eV, the mean ε₂, smoothed, has peaks of 8.6 at 3.0 eV, 13 at 4.3 eV and 4.9 at 6.7 eV.", "The mean index rises by 0.5917 from 656 to 486 nm, for an Abbe number of 3.8, which doesn't count, since the crystal absorbs at or near those wavelengths.", "Sunlight (AM1.5G) offers 43.8 mA/cm² above the band gap of 1.12 eV, of which a film 500 nm thick on a mirror, with no reflection at its front, absorbs 7.5. With only the radiative loss of a perfect absorber with that gap, a film's efficiency would be 5.4%. That counts only direct absorption. With so indirect a gap a real film also absorbs with a phonon's help, as silicon does, and could be far more efficient."]}, "run_times": {"this_property": ["HSE06 single point with band energies (5 atoms, 243 k-points, bands at 6 k-points): 27 s on 16 vCPUs (AMD EPYC).", "r²SCAN single point with independent-particle optics, 2 runs (5 atoms, 480 k-points): 15 s (1 k-point for the optics, 13 empty bands) and 2.6 min (21 empty bands) on 4 vCPUs (AMD EPYC).", "Together these used 19 vCPU-minutes."]}}